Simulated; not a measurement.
{"property": "how strain changes a point defect's energies", "host": "fcc Ag", "formula": "Ag", "defect": "Si on a site of Ag", "symbol": "Si_Ag", "method": "Plane-wave PAW DFT, in a supercell of 108 sites with 6×6×6 k-points, Methfessel–Paxton smearing of 0.2 eV and the defect's own symmetry, at 0 K and without vibrations, dispersion or spin–orbit coupling. It started on that site and was rattled and relaxed, and no other site was searched. PBEsol relaxed the atoms to 0.005 eV/Å without strain, and to 0.01 at each strain of the series. r²SCAN and RPBE each moved the atoms again, without strain. Each method has its own lattice and elastic constants, and its cutoff's middle is 390 eV in PBEsol, 450 eV in r²SCAN and 390 eV in RPBE. Each relaxed cell was searched for lower electronic states of that symmetry. A strained one starts from the unstrained structure and magnetic order, so another form may come lower under strain. Dipoles come from the stress less the perfect supercell's, averaged over the defect's own symmetry.", "known_error": "On about 4×4×4 k-points the main method (PBEsol, or RPBE in Fe, Co and Ni) missed 63 measured volumes of solutes and vacancies in elemental metals by just over 25% of their mean size on average, with every clear sign right, which narrowly fails a mark that was set beforehand. It was worst in iron and for both vacancies that were checked, whose contractions came out about twice the measured ones. No compound was checked. The series' departures from straight lines depend on the k-mesh, and are unsure.", "definitions": "Strain and stress are positive in tension. The conventional cell's a lies along x and its b in the plane of x and y, and tensors are listed as xx, yy, zz, yz, xz and xy. The elastic dipole is minus the formation energy's slope in the strain, with the atoms' chemical potentials fixed. The relaxation volume is that energy's slope in the pressure, where 1 Å³ is 6.24 meV/GPa. It's the crystal's change of volume at a fixed number of sites. An atom's listed neighbours are only its nearest, and may leave out bonds that are over about a tenth longer. Under biaxial strain the crystal is a film on the named plane with a free face, and under uniaxial stress a bar along the named direction with free sides, both by linear elasticity.", "notes": ["In this host even 6×6×6 k-points leave a solute's relaxation volume somewhat uncertain. "], "host_crystal": {"space_group": "Fm-3m", "a_b_c_Å": {"PBEsol": [4.054, 4.054, 4.054], "r²SCAN": [4.105, 4.105, 4.105], "RPBE": [4.211, 4.211, 4.211]}, "volume_per_atom_Å3": {"PBEsol": 16.65, "r²SCAN": 17.29, "RPBE": 18.67}, "bulk_modulus_GPa": {"PBEsol": 119, "r²SCAN": 103, "RPBE": 74}, "elastic_constants_in_PBEsol_GPa": {"C11": 144, "C12": 106, "C44": 53}}, "structure_in_PBEsol": {"point_group_within_0.04_Å": "m-3m", "in_words": "One Si has 12 Ag at 2.84 Å, and lies on a site of Ag, which in the perfect crystal has 12 neighbours at a mean 2.87 Å.", "nearest_atoms_Å": ["Si 0.00 0.00 0.00", "Ag 0.00 -2.01 2.01", "Ag -2.01 2.01 0.00", "Ag -2.01 0.00 2.01", "Ag 0.00 2.01 2.01", "Ag 2.01 -2.01 0.00", "Ag -2.01 0.00 -2.01", "Ag 0.00 2.01 -2.01", "Ag 2.01 2.01 0.00", "Ag 2.01 0.00 -2.01", "Ag -2.01 -2.01 0.00", "Ag 2.01 0.00 2.01", "Ag 0.00 -2.01 -2.01"]}, "Bader_charges_and_volumes_in_PBEsol": "Si +0.21 e and 15.6 Å³", "elastic_dipole_eV": {"r²SCAN": [-1.8, -1.8, -1.8, 0.0, 0.0, 0.0], "RPBE": [-2.1, -2.1, -2.1, 0.0, 0.0, 0.0]}, "relaxation_volume_Å3": {"r²SCAN": -2.8, "RPBE": -4.5}, "slopes_of_the_formation_energy": {"meV_per_%_of_biaxial_strain": {"(1 1 1)": {"r²SCAN": 19, "RPBE": 24}}, "meV_per_%_of_strain_under_uniaxial_stress": {"[1 0 0]": {"r²SCAN": 3, "RPBE": 3}}}, "agreement_of_the_methods": "Each of the defect's volumes and slopes has 3 methods. Of the 2 that aren't close to zero, they agree on every sign, and their range is a median 46% of the largest size.", "series_in_PBEsol": {"hydrostatic_pressure": {"volume_change_%": [-1.5, 0.0, 1.5], "pressure_GPa": [1.87, 0.0, -1.7], "defect": {"change_in_formation_energy_meV": [-22, 0, 21], "mean_distance_from_Si_to_its_12_nearest_Ag_Å": [2.823, 2.837, 2.851]}}, "biaxial_strain_on_(1 1 1)": {"strain_%": [-2.0, -1.0, 0.0, 1.0, 2.0], "stress_GPa": [-4.72, -2.18, 0.0, 1.84, 3.35], "volume_change_per_unit_strain": 1.12, "defect": {"change_in_formation_energy_meV": [-40, -15, 0, 19, 36], "mean_distance_from_Si_to_its_12_nearest_Ag_Å": [2.817, 2.827, 2.837, 2.848, 2.86]}}, "uniaxial_stress_along_[1 0 0]": {"strain_%": [-1.0, 0.0, 1.0], "stress_GPa": [-0.51, 0.0, 0.56], "volume_change_per_unit_strain": 0.15, "defect": {"change_in_formation_energy_meV": [-4, 0, 0.0], "mean_distance_from_Si_to_its_12_nearest_Ag_Å": [2.836, 2.837, 2.839]}}}, "run_times": ["PBEsol relaxation, in the DFT code (108 atoms): 86 s on 16 vCPUs (Intel Xeon).", "PBEsol relaxation and search for lower states of the perfect supercell, in the DFT code (108 atoms): 148 s on 16 vCPUs (AMD EPYC).", "PBEsol relaxation and search for lower states, in the DFT code (108 atoms): 224 s on 16 vCPUs (AMD EPYC).", "PBEsol relaxations and searches for lower states under strain of the perfect supercell, in the DFT code, 2 runs (108 atoms): 435 to 941 s each on 16 vCPUs (AMD EPYC).", "PBEsol relaxations and searches for lower states under strain, in the DFT code, 2 runs (108 atoms): 429 to 736 s each on 16 vCPUs (Intel Xeon).", "PBEsol relaxations and searches for lower states under strain of the perfect supercell, in the DFT code, in which at least one calculation stopped for want of memory (108 atoms): 2,046 s on 16 vCPUs (AMD EPYC).", "PBEsol relaxations and searches for lower states under strain of the perfect supercell, in the DFT code (108 atoms): 1,536 s on 32 vCPUs (Intel Xeon).", "PBEsol relaxations and searches for lower states under strain, in the DFT code, in which at least one calculation stopped for want of memory (108 atoms): 340 s on 16 vCPUs (AMD EPYC).", "PBEsol relaxations and searches for lower states under strain, in the DFT code (108 atoms): 825 s on 32 vCPUs (AMD EPYC).", "r²SCAN relaxation and search for lower states of the perfect supercell, in the DFT code (108 atoms): 431 s on 16 vCPUs (AMD EPYC).", "r²SCAN relaxation and search for lower states, in the DFT code (108 atoms): 311 s on 16 vCPUs (AMD EPYC).", "RPBE relaxation and search for lower states of the perfect supercell, in the DFT code (108 atoms): 187 s on 16 vCPUs (AMD EPYC).", "RPBE relaxation and search for lower states, in the DFT code (108 atoms): 139 s on 16 vCPUs (AMD EPYC)."]}